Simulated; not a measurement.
{"formula": "HfAu4Zn", "space_group": "C2/m", "property": "surface energy and work function", "of": {"face": "(2 0 -1)", "termination": "half a plane of Au2Zn, with Au at 2.06 Å beneath it as cut"}, "method": {"name": "r²SCAN on a slab", "program": "dft", "known_error": "In our r²SCAN tests, work functions were 0.2 eV too low on average and up to 0.7 (37 faces of 16 crystals), and five elements' mean surface energies within 21% of measurement; compounds' are untested."}, "notes": ["The surface stress is rough: in our test on one face of a metal, it went from 0.8 to 1.9 N/m with the mesh and the thickness.", "The cut leaves half of one plane on each side, and a face that ends in a whole plane can have very different values.", "The cut breaks 33.3 Au–Au (2.90 to 3.23 Å), 20.8 Au–Zn (2.71 to 3.06 Å) and 8.3 Hf–Au (2.92 Å) bonds per nm², for the two new faces together.", "The slab is bare and stoichiometric. A learned potential (PET-OMat) chose its cut and starting positions, from which r²SCAN relaxed it. A reconstruction may have been missed, and no other thickness was tried.", "The values leave out spin–orbit coupling."], "structure": {"cell": {"a": 9.343, "b": 3.536, "c": 6.725, "beta": 109.4}, "sites": [["Hf", "2a", 0, 0, 0], ["Au", "4i", 0.3308, 0, 0.1723], ["Au", "4i", 0.3474, 0, 0.6603], ["Zn", "2c", 0, 0, 0.5]], "relaxed_in": "r²SCAN", "starting_structure": "a calculated one from the Alexandria database", "slab": {"atoms": 48, "thickness_A": 17.4, "surface_cell": {"a": 7.02, "b": 7.07, "gamma": 104.6}}}, "values": {"surface_energy_J_per_m2": 1.43, "work_function_eV": 4.15, "tensile_surface_stress_averaged_over_directions_N_per_m": 0.9, "outer_atoms_move_out_from_slab_middle_A": {"Zn": -0.43, "Au": -0.18}}, "ground_state": {"method": "r²SCAN", "program": "dft", "energy_above_hull_meV_per_atom": 11, "magnetic_order": "none"}, "run_times": {"this_property": ["The learned potential PET-OMat, first guess at the structure, which DFT may not use (6 atoms): 10 s on 4 vCPUs (AMD EPYC).", "The learned potential PET-OMat, screening and relaxations of candidate slabs, 3 runs (at most 112 atoms): from 42 s (1 face) to 3.2 min (15 faces) on 16 vCPUs (AMD EPYC), summing to 4.7 min.", "r²SCAN relaxation in a fixed cell, 4 runs (cell with vacuum): from 22 s (12 atoms, 121 k-points, 4 steps) to 3.7 min (48 atoms, 36 k-points, 7 steps) on 16 vCPUs, summing to 7.9 min.", "r²SCAN single point, 8 runs: from 13 s (6 atoms, 2,816 k-points) to 3.5 min (48 atoms, 64 k-points, cell with vacuum) on 16 vCPUs, summing to 9.1 min.", "Together these used 5.8 vCPU-hours.", "These runs were for 4 cuts of its faces together."]}}